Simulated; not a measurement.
{"formula": "WFe2", "space_group": "P6_3/mmc", "property": "dilute substitutional solute", "of": {"solute": "Cu"}, "method": {"name": "r²SCAN supercell, relaxed in a fixed cell and corrected for its strain", "program": "dft", "known_error": "In pure non-magnetic metals, plain r²SCAN missed 22 measured heats of solution by 0.13 eV on average and up to 0.5, 32 changes of volume by 0.6 Å³ and up to 3.8, with transition metals' the worst, and 18 bindings with a vacancy by 0.07 eV and up to 0.2, and all three heats at saturation were 0.3 to 0.7 eV too high; no compound was checked; no magnet was checked in this functional."}, "notes": ["One atom of Cu took the place of one of Fe or W in a ferromagnetic supercell of 96 atoms that repeats every 9.6 Å, and the atoms were relaxed in the fixed cell. Each of three unlike sites was calculated.", "An element's sites are numbered in the order in which the structure lists them.", "The values leave out spin–orbit coupling.", "The remaining notes are on the crystal's structure and ground state.", "r²SCAN puts the magnetic metals Cr, Fe and Co too low in energy beside many of their compounds, so one that has been made can seem unstable, most of all where that element is among its competing phases.", "r²SCAN can give a metal moments that are too large, or that the real one lacks, and can choose the wrong order."], "values": {"replaces": "Fe", "site": ["Fe", "2a", 0, 0, 0], "heat_of_solution_from_its_element_eV": 0.43, "chemical_potential_of_the_replaced_atom_for_that_heat_from_its_element_eV": 0.0, "heat_of_solution_at_saturation_eV": 0.43, "change_of_volume_Å3_per_solute_atom": -1.9}, "structure": {"cell": {"a": 4.785, "c": 7.806}, "sites": [["W", "4f", "1/3", "2/3", 0.06], ["Fe", "2a", 0, 0, 0], ["Fe", "6h", 0.8301, 0.6602, 0.25]], "relaxed_in": "r²SCAN", "starting_structure": "a calculated one from the Materials Project"}, "ground_state": {"method": "r²SCAN", "program": "dft", "energy_above_hull_meV_per_atom": 133, "magnetic_order": "ferromagnetic"}, "notes_on_the_results": {"notes": ["Its heat of solution on Fe1 is 0.43 eV, counted from fcc Cu (space group Fm-3m). By these energies the host lies above a mixture of other phases, and so can't grow in equilibrium. The conditions that those would set stand in for its growth, with a chemical potential, counted from the element at 0 K, of 0.00 eV for Fe. The heat would be 0.60 eV on Fe2 and 0.97 eV on W. None of the compounds of Cu that were calculated would form first in that growth, so the heat at saturation is the same. The higher the heat at saturation, the less dissolves. The host lies 133 meV per atom above its competing phases of other formulas, and is taken as level with them for the chemical potentials, which is a convention: setting them by the host and some of those phases could move a heat by many times that much.", "With the Cu on Fe1, relaxing moves the nearest atoms: 6 Fe by under 0.01 Å; 6 W by under 0.01 Å. The Cu stays on the site, and as nearest neighbours has 6 Fe at 2.41 Å and 6 W at 2.80 Å. By the cell's stress and the host's bulk modulus, each atom of Cu would shrink the crystal by 1.9 Å³, or 15% of a mean atom's volume. The Cu has next to no moment. It changes the crystal's net moment by −3.67 μB.", "On Fe2 the Cu would change the volume by −1.2 Å³, has a moment of 0.11 μB along the host's, and has 6 Fe at 2.35 to 2.45 Å and 6 W at 2.78 to 2.82 Å. On W it would change the volume by −3.8 Å³, has next to no moment, and has 12 Fe at 2.78 Å and 4 W at 2.93 Å.", "No site between the atoms was calculated. Each cell was relaxed again after the Cu had been pushed 0.3 Å off its place, so that no symmetry could hold it. That gained no more than 0.02 eV. A lower form may still have been missed. Zero-point motion and the entropy of vibrations are left out."]}, "run_times": {"this_property": ["Choice of a supercell: 2 s on 16 vCPUs (AMD EPYC).", "r²SCAN single point (12 atoms, 1,152 k-points, spin-polarised): 43 s on 4 vCPUs (Intel Xeon 6975P-C).", "r²SCAN single point, 11 runs (spin-polarised): from 16 s (12 atoms, 1,152 k-points) to 14 min (96 atoms, 144 k-points) on 16 vCPUs, summing to 40 min.", "r²SCAN relaxation in a fixed cell, 9 runs (96 atoms, 18 k-points, spin-polarised): from 71 s (4 steps) to 6.9 min (5 steps) on 16 vCPUs (AMD EPYC), summing to 34 min.", "Together these used 20 vCPU-hours.", "Its runs, timed or not, include those on the perfect crystal, but not any shared ones behind its elements' energies and its competing phases."]}}